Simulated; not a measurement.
{"formula": "TlSnAsF6", "space_group": "P3", "property": "relaxed structure and formation energy", "method": {"name": "r²SCAN+rVV10", "program": "our DFT code", "known_error": "On layered crystals in our tests, it missed measured formation enthalpies by 0.08 eV per atom and volumes by 1.9% on average; but in 131 F-rich crystals, r²SCAN+rVV10, mostly without a U, made every volume smaller than the measured one, by 6% on average. Its competing phases and elements may have used any of our builds. Put on one zero, their energies agreed within 0.13 meV per atom in nine of ten, but about one magnetic run in fifty ended in another state."}, "notes": ["A learned potential took the relaxation's first steps, and DFT finished it. No distortion of lower symmetry was looked for, except any that an order of spins or orbitals brings, so the crystal may be unstable against one.", "The values with spin–orbit coupling rest on a further run, with no atom moved. All the others leave it out. In our tests on six compounds, our DFT code and VASP differed by 0.01 eV per atom on average in the coupling's effect on the formation energy.", "The hull is built from a list of measured and predicted phases of these elements, in the same method. Most of those were relaxed by a learned potential and then loosely by DFT, which in a few left the potential's cell as it was.", "Without spin–orbit coupling, which lowers free atoms of Tl, Pb, Bi and Po, the cohesive energy is too high.", "A label such as F1 counts that element's sites, in the structure's order.", "Our list of phases has no other structure of this formula, so none was compared.", "Without spin–orbit coupling, the gap in r²SCAN+rVV10 of a halide of Tl or Pb is typically about 10% too narrow.", "With spin–orbit coupling a gap in r²SCAN+rVV10 is usually too narrow, so it needn't be nearer the real one than the gap without."], "values": {"formation_energy_eV_per_atom": -2.254, "energy_above_hull_meV_per_atom": 92, "cohesive_energy_eV_per_atom": 3.83, "band_gap_eV": 3.53, "gap_is_direct": false, "least_direct_gap_eV": 3.6, "density_g_per_cm3": 5.43, "volume_Å3_per_atom": 17.41, "magnetic_order": "none", "formation_energy_with_spin_orbit_eV_per_atom": -2.227, "band_gap_with_spin_orbit_eV": 3.29, "least_direct_gap_with_spin_orbit_eV": 3.34, "dimensions_of_bonding": 2, "is_polar": true, "nearest_neighbours_Å": {"As–F": 1.78, "Sn–F": 2.09, "Tl–F": 2.66}, "neighbours": {"Tl": "6 F (3 at 2.66 and 3 at 2.94 Å)", "Sn": "3 F at 2.09 Å [SnF₃ trigonal pyramid]", "As": "3 F at 1.78 Å [AsF₃ trigonal pyramid]", "F1": "1 Sn at 2.09 Å and 1 Tl at 2.66 Å (Sn–F–Tl 133°)", "F2": "1 As at 1.78 Å and 1 Tl at 2.94 Å (As–F–Tl 156°)"}, "lowest_mixture_of_other_formulas": [{"formula": "Tl2SnF6", "space_group": "P-3m1", "share_of_atoms": 0.5, "formation_energy_eV_per_atom": -2.493, "structure_is_from": "the Materials Project"}, {"formula": "AsF3", "space_group": "Pna2_1", "share_of_atoms": 0.247, "formation_energy_eV_per_atom": -2.296, "structure_is_from": "the Materials Project"}, {"formula": "Sn3F8", "space_group": "P2_1/c", "share_of_atoms": 0.204, "formation_energy_eV_per_atom": -2.616, "structure_is_from": "the Materials Project"}, {"formula": "As", "share_of_atoms": 0.049}], "energy_above_that_mixture_meV_per_atom": 92}, "structure": {"cell": {"a": 6.512, "c": 4.267}, "sites": [["Tl", "1a", 0, 0, 0], ["Sn", "1b", "1/3", "2/3", 0.5202], ["As", "1c", "2/3", "1/3", 0.3695], ["F", "3d", 0.0764, 0.6612, 0.2206], ["F", "3d", 0.4222, 0.1409, 0.6106]], "relaxed_in": "r²SCAN+rVV10", "before_relaxation": {"source": "a calculated one from the Alexandria database", "space_group": "P3", "cell": {"a": 6.599, "c": 4.683}, "sites": [["Tl", "1a", 0, 0, 0], ["Sn", "1b", "1/3", "2/3", 0.4895], ["As", "1c", "2/3", "1/3", 0.3905], ["F", "3d", 0.0658, 0.6513, 0.219], ["F", "3d", 0.4188, 0.1376, 0.6134]]}}, "notes_on_the_results": {"notes": ["Through its 6 F, Tl shares corners with 3 Sn and 3 As. Through its 3 F, Sn shares corners with 3 Tl. Through its 3 F, As shares corners with 3 Tl.", "The strongest bonds, judged by their lengths, form layers, and the shortest contact between those is As–F at 2.53 Å.", "The formation energy is relative to hcp Tl, grey Sn, grey As and F₂ molecules.", "No moments survive from a start with parallel spins.", "The band gap is indirect, from A to L. The least direct gap lies at L."]}, "run_times": {"relaxation_and_ground_state": ["The learned potential PET-MAD, first guess at the structure, which DFT may not use (9 atoms): 12 s on 4 vCPUs (AMD EPYC).", "Our DFT code, r²SCAN+rVV10 single point, 2 runs (9 atoms): 6 s (36 k-points) and 12 s (48 k-points, spin-polarised) on 4 vCPUs (Intel Xeon).", "Our DFT code, r²SCAN+rVV10 relaxation, 2 runs (9 atoms): 13 s (72 k-points, 2 steps) and 29 s (48 k-points, 10 steps) on 4 vCPUs (Intel Xeon).", "Our DFT code, r²SCAN+rVV10 relaxation (9 atoms, 243 k-points, 2 steps): 7 s on 16 vCPUs (Intel Xeon).", "Our DFT code, r²SCAN+rVV10 single point with band energies, 3 runs (9 atoms, 72 k-points): from 13 s (bands at 27 k-points) to 20 s (bands at 76 k-points) on 4 vCPUs (Intel Xeon), summing to 52 s.", "Our DFT code, r²SCAN+rVV10+SOC single point with band energies, 2 runs (9 atoms, 36 k-points): 6 s (with a search for the band edges over many further k-points) and 13 s (bands at 10 k-points) on 16 vCPUs (Intel Xeon).", "Together these used 15 vCPU-minutes."]}}